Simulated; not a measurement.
{"formula": "Rb2MgCdF6", "space_group": "Fm-3m", "property": "band gap under pressure", "method": {"name": "r²SCAN, from cells of slightly less and more volume with the shape and atoms relaxed, at 0 K", "program": "dft", "known_error": "In our tests of r²SCAN on nine mostly stiff crystals without moments, the gap's dE/d ln V was on average 1.0 eV from the measured one and its dE/dP 7 meV per GPa, though a soft crystal's error per GPa can be many times that."}, "notes": ["The remaining notes are on the crystal's structure and ground state.", "The gap of a halide in r²SCAN is typically 25 to 35% too narrow, by our tests."], "structure": {"cell": {"a": 8.447}, "sites": [["Rb", "8c", 0.25, 0.25, 0.25], ["Mg", "4a", 0, 0, 0], ["Cd", "4b", 0.5, 0.5, 0.5], ["F", "24e", 0.2364, 0, 0]], "relaxed_in": "r²SCAN", "starting_structure": "a calculated one from the Alexandria database"}, "values": {"gap_slope_with_pressure_meV_per_GPa": 62.0, "gap_slope_with_log_volume_eV": -4.41, "least_direct_gap_slope_with_log_volume_eV": -4.41, "hydrostatic_bulk_modulus_GPa": 71.0}, "ground_state": {"method": "r²SCAN", "program": "dft", "energy_above_hull_meV_per_atom": 0, "band_gap_eV": 6.04, "magnetic_order": "none"}, "notes_on_the_results": {"notes": ["With 2% less and more volume (steps of 0.02 in ln V), and the shape and atoms relaxed, the pressure changes by +1.49 and −1.35 GPa, which is a bulk modulus of 71.0 GPa.", "The r²SCAN gap changes by +88 meV when squeezed and by −88 meV when stretched, so dE/d ln V is −4.41 eV and dE/dP is 62.0 meV per GPa.", "The gap stays direct, so the least direct gap has nearly the same slope."]}, "run_times": {"this_property": ["r²SCAN relaxation in a fixed cell, 3 runs (10 atoms, 7×7×7 k-mesh): from 11 s (2 steps) to 16 s (3 steps) on 4 vCPUs (Intel Xeon), summing to 43 s.", "r²SCAN single point with band energies, 3 runs (10 atoms, 4×4×4 k-mesh, bands at 22 k-points): 7 to 9 s each on 4 vCPUs (Intel Xeon), summing to 25 s.", "Together these used 4.5 vCPU-minutes."]}}